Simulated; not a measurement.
{"formula": "BaZr4(PO4)6", "space_group": "R-3", "property": "spin–orbit splittings at the band edges", "method": {"name": "r²SCAN with spin–orbit coupling", "program": "dft", "known_error": "In our tests on 11 semiconductors with no atom heavier than tellurium, r²SCAN's split-off energies were typically 5% under the measured ones (in Carrier and Wei, arXiv:cond-mat/0403409), while its gaps are usually too narrow, and its spin splittings have had only one test against measurement (Sakano et al., arXiv:1205.3005)."}, "notes": ["The bands, and so the gap, were made self-consistent with spin–orbit coupling, with no atom moved.", "The crystal has an inversion, which with time reversal keeps every level twofold, so no band's spins are split.", "Coordinates of k are in the reciprocal axes of the conventional cell.", "The remaining notes are on the crystal's structure and ground state.", "The gap in r²SCAN is typically 20 to 30% too narrow, by our tests."], "structure": {"cell": {"a": 8.673, "c": 24.121}, "sites": [["Ba", "3a", 0, 0, 0], ["Zr", "6c", 0, 0, 0.1509], ["Zr", "6c", 0, 0, 0.3522], ["P", "18f", 0.0049, 0.2885, 0.7483], ["O", "18f", -0.0201, 0.1818, 0.8013], ["O", "18f", -0.0047, 0.8129, 0.9073], ["O", "18f", 0.0733, 0.223, 0.7002], ["O", "18f", 0.0573, 0.2194, 0.3989]], "relaxed_in": "r²SCAN", "starting_structure": "a measured one from the Crystallography Open Database"}, "values": {"r²SCAN_gap_without_the_coupling_eV": 5.24, "r²SCAN_gap_with_the_coupling_eV": 5.24, "valence_top_at": "zone-boundary point k = (0, 0.5, 1)", "conduction_bottom_at": "near k = (0, 0, 0.75)", "valence_spin_splitting_meV": 0, "valence_spin_splitting_coefficient_α_eV_Å": 0, "conduction_spin_splitting_meV": 0, "conduction_spin_splitting_coefficient_α_eV_Å": 0}, "ground_state": {"method": "r²SCAN", "program": "dft", "energy_above_hull_meV_per_atom": 0, "magnetic_order": "none"}, "notes_on_the_results": {"notes": ["Without the coupling, neither edge is a threefold level that lies clear of the other bands, so no split-off energy is given."]}, "run_times": {"this_property": ["r²SCAN+SOC single point with band energies (35 atoms, 25 k-points, with a search for the band edges over many further k-points): 35 s on 16 vCPUs (AMD EPYC)."]}}